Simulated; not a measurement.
{"formula": "SrZnCr(PO4)2", "space_group": "P-1", "property": "orbital make-up of the electronic states", "method": {"name": "r²SCAN+U (U = 1 eV on Cr), with Löwdin's projections of the states", "program": "our DFT code", "known_error": "In our tests on eleven compounds of Cr to Ni, VASP's U, which acts on other orbitals than our DFT code's, gave the d states 1 to 9 points more of the valence edge, in one made the lowest empty state another band's, and moved the d states' centre up by up to 0.4 eV and the anion's p down by up to 0.6 in the five where those were compared, while another choice of orbitals often changes a share by 10 to 60% of itself."}, "notes": ["Our DFT code projects the states on free atoms' orbitals, made orthogonal by Löwdin's method, and our own script averages over energy, so counts and shares are approximate.", "A shell's centre is the mean energy of the middle 80% of its filled states, over all its element's atoms, and its marks are the means around their 10% and 90% points. Its count includes its share of the bonds, so a formally empty shell has one too.", "What a shell has below the lowest energy that is counted, as in the 2s bands of N, O and F, is left out, so its count can be short.", "In our tests against measurement (in arXiv:1505.05245 and arXiv:2007.11150), r²SCAN put the d states of Zn and Cd 1.6 to 3.2 eV too high.", "Energies are from the valence-band top, and states are counted down to −12 eV, or −17 for Zn 3d. A shell may have gaps between its marks, so its centre is a mean and needn't be a level. Weight in a distant band can pull a mark far out, and the centre too.", "The U lowers the filled states of the shell that it acts on and raises the empty ones, so these figures depend on its size.", "The shares of the highest filled and the lowest empty state are means over any states that are degenerate with them. Those within 0.3 eV can differ, since a flatter band nearby can outweigh that state.", "The rest of the states lies in shells that aren't named, such as most elements' outer s, or in no orbital, as between the atoms. At the lowest empty state it is so large that the named shells are a poor description. Most metals' empty p shells aren't projected on, so their neighbours' counts and shares take in part of that weight.", "The empty d shell of Sr is projected on for the shares, and not for the counts.", "The d shell of Sr is wide enough to take in part of the neighbours' states, so its weight in the filled states can be too high.", "The remaining notes are on the crystal's structure and ground state.", "In our tests on oxides, the gap in r²SCAN with a U missed measured ones by 0.5 eV on average, and was about as often too wide as too narrow.", "r²SCAN+U can choose the wrong magnetic order, or give one to a crystal that really has none."], "caution": "The crystal's structure or ground state is in some doubt; see the notes after the results.", "values": {"filled_shells": {"Zn 3d": {"electrons_per_atom": 9.9, "centre_eV": -6.84, "lower_mark_eV": -8.2, "upper_mark_eV": -5.0}, "Cr 3d": {"electrons_per_atom": 4.4, "centre_eV": -1.76, "lower_mark_eV": -6.2, "upper_mark_eV": -0.1}, "P 3p": {"electrons_per_atom": 1.0, "centre_eV": -7.54, "lower_mark_eV": -8.7, "upper_mark_eV": -5.0}, "O 2p": {"electrons_per_atom": 5.1, "centre_eV": -5.32, "lower_mark_eV": -8.8, "upper_mark_eV": -3.1}}, "shares_within_0.3_eV_of_the_valence_band_top_percent": {"Cr 3d": 74, "O 2p": 17, "P 3p": 1, "the rest": 8}, "shares_within_0.3_eV_of_the_conduction_band_bottom_percent": {"Cr 3d": 70, "O 2p": 14, "P 3p": 2, "Sr 4d": 1, "the rest": 14}, "shares_of_the_highest_filled_state_percent": {"Cr 3d": 72, "O 2p": 20, "the rest": 7}, "shares_of_the_lowest_empty_state_percent": {"Cr 3d": 6, "O 2p": 4, "P 3p": 1, "Sr 4d": 1, "the rest": 88}}, "structure": {"cell": {"a": 5.584, "b": 6.712, "c": 9.273, "alpha": 109.19, "beta": 102.65, "gamma": 98.8}, "sites": [["Sr", "2i", 0.2447, 0.2029, 0.4434], ["Zn", "2i", 0.5043, 0.4006, 0.1383], ["Cr", "2i", 0.1325, 0.8477, 0.0424], ["P", "2i", 0.1104, 0.5809, 0.2667], ["P", "2i", 0.3389, 0.0215, 0.794], ["O", "2i", 0.1195, 0.9254, 0.847], ["O", "2i", 0.1403, 0.415, 0.1096], ["O", "2i", 0.1555, 0.8039, 0.2534], ["O", "2i", 0.1559, 0.4781, 0.7128], ["O", "2i", 0.2444, 0.991, 0.6209], ["O", "2i", 0.3135, 0.5673, 0.4006], ["O", "2i", 0.4468, 0.1024, 0.1798], ["O", "2i", 0.4561, 0.2649, 0.9046]], "relaxed_in": "r²SCAN+U (U = 1 eV on Cr)", "starting_structure": "a calculated one from the Materials Project"}, "ground_state": {"method": "r²SCAN+U", "program": "our DFT code", "energy_above_hull_meV_per_atom": 37, "magnetic_order": "antiferromagnetic"}, "notes_on_the_results": {"notes": ["The remaining notes are on the crystal's structure and ground state.", "The electrons with a U may settle in several states, and this is the lowest that a search found in this cell."]}, "run_times": {"this_property": ["Our DFT code, r²SCAN+U single point with density of states, 2 runs (26 atoms, 60 k-points, 693-point k-mesh for the density of states, spin-polarised): 10 to 15 min each on 16 vCPUs (AMD EPYC).", "Of these, the runs added for the analysis of the shells (methods run: r²SCAN+U) used 2.8 vCPU-hours.", "Of these, the runs added for the analysis of the band edges (methods run: r²SCAN+U) used 4.0 vCPU-hours.", "A calculation may also rest on runs that weren't added for it."]}}